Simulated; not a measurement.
{"formula": "LaAlIrO6", "space_group": "P-31c", "property": "dielectric response", "method": {"name": "r²SCAN finite displacements for the vibrations and the Born charges, by forces and Berry phases, and HSE06 perturbation theory for the electronic permittivity, at 0 K, in its magnetic order and averaged over that order's domains", "program": "dft", "known_error": "In our tests of this method on magnetic insulators in which HSE06 gave a value, most of them with a U, the electronic permittivity was typically 5% from the measured one (12 crystals, whose mean errors reached 10%), and the static one typically 7% (15, many measured at room temperature, whose mean errors reached 21%), but no tested crystal had a moment on a 4d or 5d metal."}, "notes": ["Perturbation theory here doesn't take r²SCAN with spin, so the electronic permittivity is HSE06's, on the same structure.", "The indices and the reflectance, at normal incidence, hold well below the gap and above the vibrations, and the polarisability is by Clausius and Mossotti's relation. A single permittivity is a mean over directions, and the single index and the reflectance follow from the mean electronic permittivity. The principal indices are listed lowest first, and the birefringence is their spread.", "Tensors have x along a and y in the plane of a and b, and a Born tensor is that of the atom at its site's listed position, with a row for each direction of the field.", "The listed frequencies are harmonic, at Γ and transverse, with each degenerate set given once. Stability away from Γ wasn't calculated.", "The values leave out spin–orbit coupling.", "The remaining notes are on the crystal's structure and ground state.", "The magnetic orders were compared without spin–orbit coupling, which is strong on Ir, and can change which is lowest.", "r²SCAN can choose the wrong magnetic order, or give one to a crystal that really has none."], "caution": "Some of these results are doubtful; see the notes after them.", "structure": {"cell": {"a": 5.056, "c": 10.434}, "sites": [["La", "2b", 0, 0, 0], ["Al", "2c", "1/3", "2/3", 0.25], ["Ir", "2d", "2/3", "1/3", 0.25], ["O", "12i", 0.0035, 0.3739, 0.1488]], "relaxed_in": "r²SCAN", "starting_structure": "a calculated one from the Alexandria database"}, "values": {"static_permittivity": 20.1, "electronic_permittivity": 5.22, "ionic_permittivity": 14.9, "refractive_index": 2.28, "principal_refractive_indices": [2.182, 2.334, 2.334], "birefringence": 0.153, "reflectance_below_the_gap": 0.153, "electronic_polarisability_Å3_per_formula_unit": 16.1, "static_permittivity_tensor": [[20.7, 0, 0], [0, 20.7, 0], [0, 0, 19.0]], "electronic_permittivity_tensor": [[5.45, 0, 0], [0, 5.45, 0], [0, 0, 4.76]], "born_charges_e": [{"site": "La", "mean": 4.88, "tensor": [[4.11, -1.06, 0], [1.06, 4.11, 0], [0, 0, 6.43]]}, {"site": "Al", "mean": 3.07, "tensor": [[4.2, 0, 0], [0, 4.2, 0], [0, 0, 0.81]]}, {"site": "Ir", "mean": 5.8, "tensor": [[6.28, 0, 0], [0, 6.28, 0], [0, 0, 4.83]]}, {"site": "O", "mean": -2.29, "tensor": [[-3.16, -0.04, 1.2], [-0.34, -1.71, -0.16], [1.1, -0.56, -2.01]]}], "infrared_active_frequencies_cm-1": [88, 110, 128, 207, 213, 275, 305, 384, 436, 504, 515, 580, 623, 633], "permittivity_that_each_adds": [0.82, 4.71, 3.13, 0.29, 0.0, 0.64, 0.93, 0.0, 1.03, 2.34, 0.18, 0.14, 0.17, 0.5], "other_optical_frequencies_cm-1": [75, 112, 183, 227, 239, 305, 319, 319, 332, 392, 444, 512, 530, 597, 606, 608, 643, 733, 748, 748], "highest_polar_longitudinal_frequency_cm-1": 752}, "ground_state": {"method": "r²SCAN", "program": "dft", "energy_above_hull_meV_per_atom": 16, "magnetic_order": "antiferromagnetic", "kind_of_order_is_decided_in_this_method": false}, "notes_on_the_results": {"notes": ["Of the 14.9 that the ions add to the mean permittivity, 4.71 comes from the vibration at 110 cm⁻¹ (kinetic energy 68% La, 18% Ir and 12% O), 3.13 from that at 128 cm⁻¹ (59% La and 29% O) and 2.34 from that at 504 cm⁻¹ (82% O and 11% Al). The lowest vibration that adds 0.1 or more is at 88 cm⁻¹ (99% La), and adds 0.82. The polar vibrations' mean frequency, weighted by what each adds and taken over inverse squares, is 143 cm⁻¹.", "The lowest optical vibration's kinetic energy is 62% Ir and 30% O, and the highest one's 100% O.", "Where the gap without exact exchange is narrow or closed, as it is here, HSE06's electronic permittivity can be far off.", "The structure's symmetry forbids piezoelectricity.", "For comparison, the crystal was relaxed again and calculated wholly in PBEsol, with a U of 2.5 eV on Ir. Its volume there is 0.9% smaller. Its gap on the k-mesh is then 0.50 eV. That gives a mean electronic permittivity of 8.35 and a static one of 22.9, with the lowest vibration at 75 cm⁻¹. That relaxation, and any run in PBEsol with phonons or Berry phases, count in this record's times, but not in its values.", "The remaining notes are on the crystal's structure and ground state.", "The magnetic order is undecided, since the states that were compared may fill their orbitals differently.", "Without a U, the gap in r²SCAN of a compound with moments on an open d shell can be several times too narrow."]}, "run_times": {"this_property": ["r²SCAN finite-difference Γ-point phonons with their ground state (36 atoms, 54 k-points, spin-polarised): 14 min on 16 vCPUs (Intel Xeon).", "r²SCAN single point with Berry-phase polarisation, 28 runs (36 atoms, 160 k-points, spin-polarised): 27 s to 5.4 min each on 16 vCPUs, summing to 67 min.", "HSE06 single point (36 atoms, 20 k-points, spin-polarised): 72 s on 16 vCPUs (AMD EPYC).", "HSE06 DFPT permittivity and Born charges with their ground state (36 atoms, 20 k-points, further k-points of its own for the field's response, spin-polarised): 9.4 min on 32 vCPUs (AMD EPYC).", "PBEsol+U single point (36 atoms, 24 k-points, spin-polarised): 23 s on 4 vCPUs (AMD EPYC).", "PBEsol+U single point, 2 runs (36 atoms, spin-polarised): 16 s (90 k-points) and 20 s (96 k-points) on 16 vCPUs (AMD EPYC).", "PBEsol+U relaxation (36 atoms, 54 k-points, spin-polarised, 5 steps): 25 s on 16 vCPUs (AMD EPYC).", "PBEsol+U single point with band energies, 3 runs (36 atoms, 90 k-points, spin-polarised): from 23 s (bands at 10 k-points) to 71 s (bands at 122 k-points) on 16 vCPUs (AMD EPYC), summing to 2.2 min.", "PBEsol+U DFPT Γ-point phonons, permittivity and Born charges with their ground state (36 atoms, 90 k-points, further k-points of its own for the field's response, spin-polarised): 13 min on 16 vCPUs (AMD EPYC).", "Together these used 31 vCPU-hours."]}}